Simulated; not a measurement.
{"formula": "V5RhSi2", "space_group": "P-4m2", "property": "relaxed structure and formation energy", "method": {"name": "r²SCAN", "program": "dft", "known_error": "On alloys and other crystals with few anions or none in our tests, it missed measured formation enthalpies by 0.05 eV per atom and volumes by 1.5% on average. Its competing phases and elements may have used any of our builds. Put on one zero, their energies agreed within 0.13 meV per atom in nine of ten, but about one magnetic run in fifty ended in another state."}, "notes": ["A learned potential took the relaxation's first steps, and DFT finished it. No distortion of lower symmetry was looked for, except any that an order of spins or orbitals brings, so the crystal may be unstable against one.", "The hull is built from a list of measured and predicted phases of these elements, in the same method. Most of those were relaxed by a learned potential and then loosely by DFT, which in a few left the potential's cell as it was.", "In our tests the cohesive energies of 22 transition metals missed by 0.4 eV per atom on average, and a compound carries its elements' errors in proportion.", "The states at the Fermi level are averaged over about 0.1 eV.", "A label such as V1 counts that element's sites, in the structure's order.", "The formation energy is relative to bcc V, fcc Rh and diamond Si.", "Our list of phases has no other structure of this formula, so none was compared."], "structure": {"cell": {"a": 4.643, "c": 4.729}, "sites": [["V", "1a", 0, 0, 0], ["V", "4k", 0.2519, 0.5, 0.2463], ["Rh", "1d", 0, 0, 0.5], ["Si", "2g", 0, 0.5, 0.7578]], "relaxed_in": "r²SCAN", "before_relaxation": {"source": "a guess, made by putting other elements into another crystal's structure, and relaxing or resizing it with learned potentials", "space_group": "P-4m2", "cell": {"a": 4.655, "c": 4.724}, "sites": [["V", "1a", 0, 0, 0], ["V", "4k", 0.2539, 0.5, 0.2474], ["Rh", "1d", 0, 0, 0.5], ["Si", "2g", 0, 0.5, 0.7575]]}}, "values": {"formation_energy_eV_per_atom": -0.614, "energy_above_hull_meV_per_atom": 0, "cohesive_energy_eV_per_atom": 5.38, "band_gap_eV": 0.0, "states_at_fermi_level_per_eV_per_atom": 0.69, "unenhanced_sommerfeld_coefficient_mJ_per_K2_per_mol_of_atoms": 1.63, "density_g_per_cm3": 6.74, "volume_Å3_per_atom": 12.74, "magnetic_order": "none", "dimensions_of_bonding": 3, "is_polar": false, "nearest_neighbours_Å": {"V–V": 2.3, "V–Rh": 2.36, "V–Si": 2.59}, "neighbours": {"V1": "2 Rh at 2.36 Å, 4 Si at 2.59 Å and 8 V at 2.85 Å", "V2": "8 V (2 at 2.30 to 2.34 and 6 at 2.84 to 2.90 Å), 4 Si (3 at 2.59 and 1 at 2.69 Å) and 2 Rh at 2.86 Å", "Rh": "10 V (2 at 2.36 and 8 at 2.86 Å) and 4 Si at 2.62 Å", "Si": "10 V (8 at 2.59 and 2 at 2.69 Å) and 2 Rh at 2.62 Å [icosahedron]"}, "lowest_mixture_of_other_formulas": [{"formula": "V3Si", "space_group": "Pm-3n", "share_of_atoms": 0.6, "formation_energy_eV_per_atom": -0.509, "structure_is_from": "the Materials Project"}, {"formula": "VRhSi", "space_group": "Pnma", "share_of_atoms": 0.3, "formation_energy_eV_per_atom": -0.763, "structure_is_by_analogy": true}, {"formula": "V3Rh", "space_group": "Pm-3n", "share_of_atoms": 0.1, "formation_energy_eV_per_atom": -0.365, "structure_is_from": "the Materials Project"}], "energy_above_that_mixture_meV_per_atom": -43}, "notes_on_the_results": {"notes": ["The relaxed crystal is itself among the listed phases, one built by analogy with a form of V₅CrSi₂.", "No lower state came from starting with parallel or opposed spins."]}, "run_times": {"relaxation_and_ground_state": ["The learned potential PET-OMat, first guess at the structure, which DFT may not use (8 atoms): 9 s on 4 vCPUs (AMD EPYC).", "r²SCAN single point, 12 runs: from 7 s (8 atoms, 320 k-points, light settings) to 42 s (16 atoms, 196 k-points, spin-polarised, light settings) on 4 vCPUs, summing to 3.9 min.", "r²SCAN single point (16 atoms, 160 k-points, spin-polarised, light settings): 12 s on 16 vCPUs (AMD EPYC).", "r²SCAN relaxation (8 atoms, 360 k-points, 6 steps): 18 s on 4 vCPUs (AMD EPYC).", "r²SCAN single point with band energies (8 atoms, 432 k-points, bands at 209 k-points): 18 s on 4 vCPUs (Intel Xeon).", "Together these used 22 vCPU-minutes."]}}